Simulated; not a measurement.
{"formula": "TaFeSb", "space_group": "F-43m", "property": "second-order optical susceptibility", "method": {"name": "r²SCAN perturbation theory to third order, for the electrons at low frequency with the ions held", "program": "The DFT code, with our own scripts for the figures over directions", "known_error": "In our tests on CdTe, ZnGeP₂, GaAs and ZnO, whose gaps in r²SCAN are under 1.5 eV, the largest entries were 1.2, 1.2, 1.35 and 3.2 times those measured with infrared light (ZnO's by Zu et al., arXiv:2304.14532), and a smaller entry was far rougher."}, "notes": ["The response has local fields but no excitons, and keeps r²SCAN's own gap, which is about 1.1 eV on its k-mesh, though a mesh can miss the band edges.", "d is half of χ⁽²⁾, in Voigt's notation with x, y and z along a, b and c. Symmetry, and Kleinman's at low frequency, gives the entries that aren't listed, and all change sign in the inverted crystal.", "A powder's d is Kurtz and Perry's root mean square over orientations, which ignores phase matching. The largest d is a size, without its sign.", "A direction in square brackets is a lattice vector's.", "The values leave out spin–orbit coupling."], "caution": "The crystal's structure or ground state is in some doubt; see the notes after the results.", "structure": {"cell": {"a": 5.914}, "sites": [["Ta", "4a", 0, 0, 0], ["Fe", "4c", 0.25, 0.25, 0.25], ["Sb", "4b", 0.5, 0.5, 0.5]], "relaxed_in": "r²SCAN", "starting_structure": "a calculated one from the Alexandria database"}, "values": {"powder_d_pm_per_V": 67.2, "largest_d_with_pump_and_harmonic_polarised_alike_pm_per_V": 91.8, "light_polarised_for_that_d": "along [111]", "d_pm_per_V": {"d14": 79.5}, "refractive_index": 4.406, "miller_ratio_pm_per_V": 0.011}, "ground_state": {"method": "r²SCAN", "program": "dft", "energy_above_hull_meV_per_atom": 0, "magnetic_order": "none"}, "notes_on_the_results": {"notes": ["Miller's ratio is the powder's d over the cube of the mean linear susceptibility. The run bounds its own numerical error at 0.76 pm/V in an entry of d.", "The remaining notes are on the crystal's structure and ground state.", "Without spin–orbit coupling, a narrow gap in r²SCAN of a compound of Sb, Te, Hg or Tl can be too wide as well as too narrow."]}, "run_times": {"this_property": ["r²SCAN DFPT Raman tensors and χ⁽²⁾ with their ground state (3 atoms, 6×6×6 k-mesh, further k-points of its own for the field's response): 15 s on 16 vCPUs (AMD EPYC)."]}}